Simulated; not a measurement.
{"formula": "Fr2KRuF6", "space_group": "Fm-3m", "property": "band gap", "method": {"name": "HSE06, without phonons or spin–orbit coupling", "program": "dft", "known_error": "In our one test on a magnet of a 4d or 5d metal HSE06's gap was about 2 eV wider than the measured one, and in 44 magnetic insulators of 3d metals it missed by 0.7 eV on average."}, "notes": ["Excitations within a partly filled d shell can absorb light far below this gap.", "Spin–orbit coupling, which is left out, may change this gap.", "An atomic sphere holds only a third to three quarters of a 4d or 5d ion's spin.", "The remaining notes are on the crystal's structure and ground state.", "Nearly all the compounds of Fr from which the hull is built are copies of like elements' compounds, so a missing competing phase is likelier than usual.", "The magnetic orders were compared without spin–orbit coupling, which is strong on Ru, and can change which is lowest.", "r²SCAN can choose the wrong magnetic order, or give one to a crystal that really has none."], "caution": "The crystal's structure or ground state is in some doubt; see the notes after the results.", "structure": {"cell": {"a": 9.189}, "sites": [["Fr", "8c", 0.25, 0.25, 0.25], ["K", "4a", 0, 0, 0], ["Ru", "4b", 0.5, 0.5, 0.5], ["F", "24e", 0.2811, 0, 0]], "relaxed_in": "r²SCAN", "starting_structure": "a guess, made by putting other elements into another crystal's structure, with its cell estimated from like compounds, by learned potentials and a fit to DFT's volumes"}, "values": {"band_gap_eV": 2.66, "gap_type": "direct", "valence_top_at": "X", "conduction_bottom_at": "X", "least_direct_gap_eV": 2.66, "band_gap_with_spin_orbit_eV": null, "sizes_of_the_largest_moments_within_atomic_spheres_μB": {"Ru": 0.66}}, "ground_state": {"method": "r²SCAN", "program": "dft", "energy_above_hull_meV_per_atom": 0, "band_gap_eV": 0.81, "band_gap_with_spin_orbit_eV": 0.79, "magnetic_order": "ferromagnetic", "kind_of_order_is_decided_in_this_method": false}, "notes_on_the_results": {"notes": ["Both edges belong to the minority spin.", "HSE06 with spin–orbit coupling isn't set up here for magnets. The change that the coupling makes in r²SCAN would leave a gap of 2.64 eV, but what it does to this partly filled shell there needn't hold in HSE06.", "The remaining notes are on the crystal's structure and ground state.", "The magnetic order is undecided, since the lowest states are too close to rank with confidence.", "A distortion to a lower symmetry strains the crystal by up to 0.9% and shifts atoms by up to 0.03 Å, which is averaged out in the structure that is given."]}, "run_times": {"this_property": ["HSE06 single point with band energies (10 atoms, 75 k-points, bands at 4 k-points, spin-polarised): 24 s on 32 vCPUs (Intel Xeon)."]}}